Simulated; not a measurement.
{"formula": "CsLiThSe3", "space_group": "Cmcm", "property": "electric field gradients and quadrupole couplings", "method": {"name": "r²SCAN+rVV10", "program": "dft", "known_error": "In our tests on 74 crystals, 83 quadrupole couplings of various elements lay typically 10% from the measured ones, and within 25% four times in five, though small ones can be far off."}, "notes": ["The gradients are for atoms at rest. Vzz is the tensor's principal value of largest size. A coupling is the size of eQVzz/h, for the isotope's tabulated quadrupole moment Q (Stone, IAEA, INDC(NDS)-0833, 2021). A site's number counts its element's sites in the structure's order.", "Spin–orbit coupling is left out, which can move the gradients at and beside Th. In our tests it moved some heavy elements' by next to nothing, and Bi's in Bi₂Se₃ by over half.", "We haven't compared a gradient at Th with measurement, so the known error doesn't cover it.", "The remaining notes are on the crystal's structure and ground state.", "The gap in r²SCAN+rVV10 is typically 20 to 30% too narrow, by our tests."], "caution": "Some of these results are doubtful; see the notes after them.", "structure": {"cell": {"a": 4.338, "b": 15.314, "c": 11.238}, "sites": [["Cs", "4c", 0, 0.2604, 0.25], ["Li", "4c", 0, 0.5408, 0.25], ["Th", "4a", 0, 0, 0], ["Se", "4c", 0, 0.9507, 0.25], ["Se", "8f", 0, 0.3785, 0.5521]], "relaxed_in": "r²SCAN+rVV10", "starting_structure": "a calculated one from the Alexandria database"}, "values": {"sites": {"Cs": {"Vzz_1e21_V_per_m2": 4.96, "asymmetry": 0.07, "isotope": "133Cs", "quadrupole_coupling_size_MHz": 0.411, "highest_NQR_line_MHz": 0.088}, "Li": {"Vzz_1e21_V_per_m2": -0.051, "asymmetry": 0.92, "Vzz_axis": "along c", "isotope": "7Li", "quadrupole_coupling_size_MHz": 0.049, "highest_NQR_line_MHz": 0.028}, "Th": {"Vzz_1e21_V_per_m2": -13.0, "asymmetry": 0.91, "isotope": "229Th", "quadrupole_coupling_size_MHz": 975, "highest_NQR_line_MHz": 262}, "Se1": {"Vzz_1e21_V_per_m2": -1.21, "asymmetry": 0.49}, "Se2": {"Vzz_1e21_V_per_m2": 2.94, "asymmetry": 0.09}}}, "ground_state": {"method": "r²SCAN+rVV10", "program": "dft", "energy_above_hull_meV_per_atom": 0, "magnetic_order": "none"}, "notes_on_the_results": {"notes": ["Where the asymmetry is near 1, Vzz's sign and axis say little."]}, "run_times": {"this_property": ["r²SCAN+rVV10 single point with electric field gradients (12 atoms, 120 k-points): 36 s on 4 vCPUs (Intel Xeon)."]}}